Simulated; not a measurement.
{"formula": "Sr2CaTaO6", "space_group": "P2_1/c", "property": "magnetic moments under pressure", "method": {"name": "r²SCAN, from cells of slightly less and more volume with the shape and atoms relaxed, at 0 K", "program": "dft", "known_error": "In our tests of r²SCAN on three strongly magnetic metals, the net moment's fall with pressure was within 12% of the measured one in two of them, but three times too small in YFe₂, and in 29 crystals whose d ln m/d ln V was 1 or more, another meta-GGA found no magnetic order in half, and typically differed by a factor of two in the rest."}, "notes": ["The values leave out spin–orbit coupling.", "The remaining notes are on the crystal's structure and ground state.", "r²SCAN can give a metal moments that are too large, or that the real one lacks, and can choose the wrong order."], "caution": "The crystal's structure or ground state is in some doubt; see the notes after the results.", "structure": {"cell": {"a": 5.807, "b": 5.98, "c": 10.072, "beta": 124.85}, "sites": [["Sr", "4e", 0.2315, 0.0479, 0.7459], ["Ca", "2a", 0, 0, 0], ["Ta", "2d", 0.5, 0, 0.5], ["O", "4e", 0.1834, 0.1902, 0.4568], ["O", "4e", 0.2594, 0.7308, 0.4461], ["O", "4e", 0.3623, 0.0336, 0.2696]], "relaxed_in": "r²SCAN", "starting_structure": "a calculated one from the Alexandria database"}, "values": {"log_moment_slope_with_log_volume": 0.22, "hydrostatic_bulk_modulus_GPa": 117}, "ground_state": {"method": "r²SCAN", "program": "dft", "energy_above_hull_meV_per_atom": 89, "magnetic_order": "ferromagnetic", "kind_of_order_is_decided_in_this_method": false}, "notes_on_the_results": {"notes": ["With 2% less and more volume (steps of 0.02 in ln V), and the shape and atoms relaxed, in the same magnetic order, the pressure changes by +2.45 and −2.22 GPa, which is a bulk modulus of 117 GPa. Each 1% of volume changes a by 0.30%, b by 0.34% and c by 0.36%, and the angles too.", "The integral of the spin density's size, which is 0.12 μB per atom, changes by −0.44% when squeezed and by +0.44% when stretched, so d ln m/d ln V is 0.22. The net moment doesn't change.", "The remaining notes are on the crystal's structure and ground state.", "The magnetic order is undecided, since the lowest states are too close to rank with confidence.", "The crystal's carriers and moments are those of holes in its anions' p bands. A functional without exact exchange spreads such holes too far, and so can a hybrid on the same symmetric structure. A real crystal would probably trap them, on single anions or in bonds between two, and not be a magnetic metal."]}, "run_times": {"this_property": ["r²SCAN relaxation in a fixed cell, 7 runs (20 atoms, 300 k-points, spin-polarised): from 45 s (1 step) to 2.3 min (4 steps) on 16 vCPUs, summing to 8.8 min."]}}